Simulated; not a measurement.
{"formula": "LaPtSn2", "space_group": "Cmcm", "property": "Bader charges", "method": {"name": "r²SCAN, with Bader's analysis of the density", "program": "our DFT code", "known_error": "In our tests on over 100 crystals, our DFT code's and VASP's mean charges of an element differed by 0.01 e in the median, and by about 0.3 e at most, in perchlorates, where our DFT code's match a calculation with all the electrons."}, "notes": ["Sites are numbered by element in the order of the structure's list, and are given only where an element's atoms differ by 0.05 e or more.", "A Bader charge is not an oxidation state: in a salt it's usually smaller, and in an alloy it also counts how the atoms share the space.", "Our own script averages the atoms' charges, and gives any maximum of the density on a bond between two like atoms of a non-metal or metalloid to those atoms.", "Electrons between the atoms, as in an electride, count as an atom's unless the density has a maximum there.", "The values leave out spin–orbit coupling."], "structure": {"cell": {"a": 4.688, "b": 17.806, "c": 9.528}, "sites": [["La", "4a", 0, 0, 0], ["La", "4c", 0, 0.2031, 0.25], ["Pt", "8f", 0, 0.3509, 0.5045], ["Sn", "4c", 0, 0.4161, 0.25], ["Sn", "4c", 0, 0.5741, 0.25], ["Sn", "8f", 0, 0.1982, 0.5927]], "relaxed_in": "r²SCAN", "starting_structure": "a calculated one from the Alexandria database"}, "values": {"mean_charges_e": {"La": 1.52, "Pt": -1.47, "Sn": -0.03}, "charges_of_unlike_sites_e": {"La1": 1.58, "La2": 1.46, "Sn1": -0.06, "Sn2": -0.45, "Sn3": 0.2}, "mean_basin_volumes_Å3": {"La": 23.5, "Pt": 26.1, "Sn": 24.9}}, "ground_state": {"method": "r²SCAN", "program": "our DFT code", "energy_above_hull_meV_per_atom": 0, "magnetic_order": "none"}, "run_times": {"this_property": ["Our DFT code, r²SCAN single point with Bader charges (16 atoms, 270 k-points): 20 s on 16 vCPUs (AMD EPYC)."]}}